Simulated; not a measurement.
{"formula": "NaYZrS4", "space_group": "P2/m", "property": "Bader charges", "method": {"name": "r²SCAN, with Bader's analysis of the density", "program": "our DFT code", "known_error": "In our tests on over 100 crystals, our DFT code's and VASP's mean charges of an element differed by 0.01 e in the median, and by about 0.3 e at most, in perchlorates, where our DFT code's match a calculation with all the electrons."}, "notes": ["A Bader charge is not an oxidation state: in a salt it's usually smaller, and in an alloy it also counts how the atoms share the space.", "Our own script averages the atoms' charges, and gives any maximum of the density on a bond between two like atoms of a non-metal or metalloid to those atoms.", "The remaining notes are on the crystal's structure and ground state.", "The gap in r²SCAN is typically 20 to 30% too narrow, by our tests."], "structure": {"cell": {"a": 6.598, "b": 3.855, "c": 6.989, "beta": 107.8}, "sites": [["Na", "1a", 0, 0, 0], ["Y", "1f", 0, 0.5, 0.5], ["Zr", "1g", 0.5, 0, 0.5], ["S", "2m", 0.255, 0, 0.7186], ["S", "2n", 0.2774, 0.5, 0.2794]], "relaxed_in": "r²SCAN", "starting_structure": "a calculated one from the Materials Project"}, "values": {"mean_charges_e": {"Na": 0.88, "Y": 2.0, "Zr": 2.22, "S": -1.27}, "mean_basin_volumes_Å3": {"Na": 9.8, "Y": 13.9, "Zr": 12.6, "S": 32.9}}, "ground_state": {"method": "r²SCAN", "program": "our DFT code", "energy_above_hull_meV_per_atom": 45, "magnetic_order": "none"}, "run_times": {"this_property": ["Our DFT code, r²SCAN single point with Bader charges (7 atoms, 240 k-points): 20 s on 4 vCPUs (Intel Xeon)."]}}